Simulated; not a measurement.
{"formula": "La5Cu4P4O4Cl2", "space_group": "I4/mmm", "property": "electric field gradients and quadrupole couplings", "method": {"name": "r²SCAN", "program": "dft", "known_error": "In our tests on 74 crystals, 83 quadrupole couplings of various elements lay typically 10% from the measured ones, and within 25% four times in five, though small ones can be far off."}, "notes": ["The gradients are for atoms at rest. Vzz is the tensor's principal value of largest size. A coupling is the size of eQVzz/h, for the isotope's tabulated quadrupole moment Q (Stone, IAEA, INDC(NDS)-0833, 2021). A site's number counts its element's sites in the structure's order.", "The remaining notes are on the crystal's structure and ground state.", "r²SCAN binds monovalent Cu in oxides too weakly against divalent Cu and the metal, by about 0.1 eV for each Cu atom in our test against measurement. So it makes Cu₂O unstable against CuO and Cu, though the real one is stable."], "structure": {"cell": {"a": 4.062, "c": 40.925}, "sites": [["La", "2a", 0, 0, 0], ["La", "4e", 0, 0, 0.1939], ["La", "4e", 0, 0, 0.3663], ["Cu", "8g", 0, 0.5, 0.0612], ["P", "4e", 0, 0, 0.0896], ["P", "4e", 0, 0, 0.4725], ["O", "8g", 0, 0.5, 0.1637], ["Cl", "4e", 0, 0, 0.2728]], "relaxed_in": "r²SCAN", "starting_structure": "a calculated one from the Materials Project"}, "values": {"sites": {"La1": {"Vzz_1e21_V_per_m2": 0.83, "asymmetry": 0.0, "isotope": "139La", "quadrupole_coupling_size_MHz": 4.11, "highest_NQR_line_MHz": 0.881}, "La2": {"Vzz_1e21_V_per_m2": 5.42, "asymmetry": 0.0, "isotope": "139La", "quadrupole_coupling_size_MHz": 27.0, "highest_NQR_line_MHz": 5.78}, "La3": {"Vzz_1e21_V_per_m2": 7.01, "asymmetry": 0.0, "isotope": "139La", "quadrupole_coupling_size_MHz": 34.9, "highest_NQR_line_MHz": 7.48}, "Cu": {"Vzz_1e21_V_per_m2": -4.85, "asymmetry": 0.47, "Vzz_axis": "at right angles to c", "isotope": "63Cu", "quadrupole_coupling_size_MHz": 25.8, "highest_NQR_line_MHz": 13.4}, "P1": {"Vzz_1e21_V_per_m2": -1.27, "asymmetry": 0.0}, "P2": {"Vzz_1e21_V_per_m2": 6.98, "asymmetry": 0.0}, "O": {"Vzz_1e21_V_per_m2": 0.65, "asymmetry": 0.43, "isotope": "17O", "quadrupole_coupling_size_MHz": 0.403, "highest_NQR_line_MHz": 0.117}, "Cl": {"Vzz_1e21_V_per_m2": -0.84, "asymmetry": 0.0, "isotope": "35Cl", "quadrupole_coupling_size_MHz": 1.66, "highest_NQR_line_MHz": 0.828}}}, "ground_state": {"method": "r²SCAN", "program": "dft", "energy_above_hull_meV_per_atom": 2, "magnetic_order": "none"}, "notes_on_the_results": {"notes": ["By Löwdin's projections, Cu's d orbitals hold 9.71 electrons, and dxy + dx²−y² − (dxz + dyz)/2 − dz² is 0.00, with z along the axis of Vzz. These counts move charge from anions to cations, so they compare only between sites with like neighbours, and to about 0.03 electron. A positive imbalance makes Vzz more positive, but uneven p orbitals, which aren't counted, often outweigh it.", "At La1, La2, La3, P1, P2, O and Cl, a coarser mesh of k-points may change the gradient by up to a quarter, or by 0.04 × 10²¹ V/m² where it is small."]}, "run_times": {"this_property": ["r²SCAN single point with electric field gradients, 2 runs (19 atoms): 14 s (288 k-points) and 22 s (576 k-points) on 16 vCPUs (AMD EPYC).", "r²SCAN single point (19 atoms, 288 k-points): 17 s on 16 vCPUs (AMD EPYC).", "Together these used 14 vCPU-minutes."]}}